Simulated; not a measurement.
{"formula": "Al2SiO5", "space_group": "Pnma", "property": "point defect", "of": {"defect": "Sm on Al's site", "site": ["Al", "4c", 0.1549, 0.25, 0.3575]}, "method": {"name": "HSE06 supercell at one k-point, with the atoms held where r²SCAN left them after a search in PBEsol, and corrected for its size, with the 4f electrons of Sm held in the core, as many as Sm³⁺ has", "program": "VASP 6.6.1, with our DFT code for the band gap and the permittivities, and pydefect 0.10.1 for the correction", "known_error": "This sort of defect wasn't checked systematically, but donors' levels deeper than 0.1 eV were 0.3 eV from measured ones on average, and anion vacancies' 0.5 eV; any level at which the 4f shell of Sm gains or loses an electron is missing, and so is any charge that needs one; it binds localised holes less deeply than our study in r²SCAN, by up to 2 eV in the widest gaps."}, "notes": ["An electron that might trap itself beside it wasn't sought.", "The remaining notes are on the crystal's structure and ground state.", "The gap in r²SCAN is typically 20 to 30% too narrow, by our tests."], "caution": "Some of these results are doubtful; see the notes after them.", "structure": {"cell": {"a": 7.68, "b": 5.767, "c": 7.499}, "sites": [["Al", "4a", 0, 0, 0], ["Al", "4c", 0.1549, 0.25, 0.3575], ["Si", "4c", 0.3403, 0.25, 0.8464], ["O", "4c", 0.0017, 0.25, 0.5231], ["O", "4c", 0.0665, 0.25, 0.1431], ["O", "4c", 0.4091, 0.25, 0.6399], ["O", "8d", 0.2227, 0.0143, 0.8742]], "relaxed_in": "r²SCAN", "starting_structure": "a measured one from the Crystallography Open Database"}, "values": {"stable_charges": null, "transition_levels": null}, "ground_state": {"method": "r²SCAN", "program": "our DFT code", "energy_above_hull_meV_per_atom": 0, "magnetic_order": "none"}, "notes_on_the_results": {"notes": ["Charges from +2 to −2 were calculated, in a supercell of 64 atoms whose images lie 9.5 Å apart. There, at one mean-value k-point, away from Γ, VASP relaxed 21 defect structures with PBEsol, and then, with r²SCAN, the best at each charge that the defect held. A relaxation stops, often at its first step in the second functional, once it is predicted to gain under 4 meV more in the first or 8 meV in the second, and that gain is counted. One that runs out of steps may have up to 50 meV left. The size correction (after Kumagai and Oba) uses a static permittivity of 6.5 to 7.5 by axis. Of two sites it is on the one that is lowest at a charge of 0, by 0.61 eV in PBEsol. Its other charges were started only there, and on another site its levels may differ.", "VASP then ran HSE06 on four of the defect's structures and on the perfect cell, with the atoms held. Those are the states that were stable in r²SCAN or might become so, and the hybrid hasn't tested any other charge. The valence-band top is the perfect cell's highest level, moved by r²SCAN's step from its k-point to the true top, and the gap of 7.1 eV is HSE06's by our DFT code.", "Its levels in HSE06 aren't settled, since the study in r²SCAN, with self-interaction taken out, traps a hole on it, and the hybrid binds it less than that study does, and by under 0.6 eV if at all, on a structure from that study.", "Counting from the valence-band top, the study from r²SCAN's energies, in the same gap, has (+1/0) at 1.48 eV; (0/−2) at 6.84 eV. That study's energy at a charge of +1 isn't plain r²SCAN's, whose self-interaction tends to spread a carrier. The trapped hole's energy is taken from its orbital, as calculated in the same structure without that carrier.", "These further numbers aren't settled. By HSE06's own states, at +1, 0, −1 and −2, (+1/0) lies 0.55 eV above the valence-band top, and (0/−2) lies 0.25 eV below the conduction-band bottom.", "Another form of this crystal is 5 meV per atom lower, so this one may be unstable to a distortion that this supercell can't hold."]}, "run_times": {"this_property": ["Our DFT code, r²SCAN single point (32 atoms, 36 k-points): 11 s on 4 vCPUs (AMD EPYC).", "Our DFT code, HSE06 single point with band energies (32 atoms, 16 k-points, bands at 2 k-points): 62 s on 16 vCPUs (AMD EPYC).", "Our DFT code, r²SCAN single point with band energies (32 atoms, 54 k-points, bands at 4 k-points): 15 s on 4 vCPUs (AMD EPYC).", "Our DFT code, r²SCAN DFPT Γ-point phonons, permittivity and Born charges with their ground state (32 atoms, 36 k-points, further k-points of its own for the field's response): 47 s on 16 vCPUs (AMD EPYC).", "pydefect, finite-size charge corrections, 29 runs: 2 to 4 s each on 4 vCPUs, summing to 61 s.", "Its runs, timed or not, include those on the perfect crystal, and the semilocal search for the defect's structures."]}}